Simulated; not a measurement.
{"formula": "CdPaF6", "space_group": "Fm-3m", "property": "magnetic ground state among collinear orders", "method": {"name": "r²SCAN", "program": "dft", "known_error": "On compounds of Ce, Yb and the actinides in our tests, it told rightly whether a magnet has a net moment or is an antiferromagnet in 29 of 41, and gave moments to 30 of 43 that have no magnetic order. Its competing phases and elements may have used any of our builds. Put on one zero, their energies agreed within 0.13 meV per atom in nine of ten, but about one magnetic run in fifty ended in another state."}, "notes": ["The moments are spins alone, and a site's is that within a sphere whose radius is about 0.4 of its atom's shortest bond.", "The values with spin–orbit coupling rest on a further run, with no atom moved and the spins started along c. All the others leave it out.", "Few compounds of Pa have been made, so a missing competing phase is likelier than usual.", "A partly filled 5f shell has several states in r²SCAN, and a calculation can end in one that is up to 0.1 eV per atom above the lowest, with another gap and another ranking of the magnetic orders.", "The moments on protactinium are the spins alone, without the orbital moment, which opposes the spin and is usually as large or larger. The real moments on protactinium, and their order, may be quite different, or they may vanish.", "r²SCAN puts the filled 5f levels of protactinium too high and the empty ones too low, so the real gap may be much wider than r²SCAN's, as it was by 1.5 to 2 eV in our tests of three dioxides.", "With spin–orbit coupling a gap in r²SCAN is usually too narrow, so it needn't be nearer the real one than the gap without."], "caution": "Some of these results are doubtful; see the notes after them.", "values": {"magnetic_order": "ferromagnetic", "kind_of_order_is_decided_in_this_method": false, "net_moment_μB_per_formula_unit": 1.0, "magnetisation_T": 0.067, "site_moments_μB": {"Pa": 0.8}, "with_spin_orbit": {"sizes_of_spin_moments_μB": {"Pa": 0.75}, "net_spin_moment_μB_per_formula_unit": 0.95}, "without_it_on_the_same_k_points": {"sizes_of_spin_moments_μB": {"Pa": 0.8}, "net_spin_moment_μB_per_formula_unit": 1.0}, "list_of_orders": [{"order": "spins opposed in 2/3 of the Pa–Pa pairs at 6.25 Å", "energy_meV_per_magnetic_atom": -0.1}, {"order": "spins opposed in half of the Pa–Pa pairs at 6.25 Å", "energy_meV_per_magnetic_atom": 0.0}, {"order": "parallel spins", "energy_meV_per_magnetic_atom": 0}, {"order": "no moments", "energy_meV_per_magnetic_atom": 608}]}, "structure": {"cell": {"a": 8.843}, "sites": [["Cd", "4a", 0, 0, 0], ["Pa", "4b", 0.5, 0.5, 0.5], ["F", "24e", 0.2513, 0, 0]], "relaxed_in": "r²SCAN", "starting_structure": "a calculated one from the Alexandria database"}, "ground_state": {"method": "r²SCAN", "program": "dft", "energy_above_hull_meV_per_atom": 75}, "notes_on_the_results": {"notes": ["By their coarse meshes of k-points, the list's energies can be several meV off.", "The lowest orders that were compared lie within 1 meV per magnetic atom of each other, so in this method the crystal would order only below about 10 K, if at all, unless other pairs of spins couple more strongly.", "The magnetic order is undecided, since the lowest states are too close to rank with confidence. One of them has opposed spins and no net moment, and the values are for another.", "No state is clearly lower than this one, of those found from four collinear starts. The list's distances and energies, per Pa, are from rougher runs with fewer k-points, on the structure relaxed from parallel spins. With the full k-points, and relaxed only where that promised a gain, the best other state lies 0.1 meV per Pa lower. That is so slight that parallel spins are shown by convention. In the list, the state at +608 is a metal."]}}